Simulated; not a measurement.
{"formula": "Ca3GaAs3", "space_group": "Pnma", "property": "Bader charges", "method": {"name": "r²SCAN, with Bader's analysis of the density", "program": "our DFT code", "known_error": "In our tests on over 100 crystals, our DFT code's and VASP's mean charges of an element differed by 0.01 e in the median, and by about 0.3 e at most, in perchlorates, where our DFT code's match a calculation with all the electrons."}, "notes": ["Sites are numbered by element in the order of the structure's list, and are given only where an element's atoms differ by 0.05 e or more.", "A Bader charge is not an oxidation state: in a salt it's usually smaller, and in an alloy it also counts how the atoms share the space.", "Our own script averages the atoms' charges, and gives any maximum of the density on a bond between two like atoms of a non-metal or metalloid to those atoms."], "values": {"mean_charges_e": {"Ca": 1.43, "Ga": 0.53, "As": -1.6}, "charges_of_unlike_sites_e": {"As1": -1.48, "As2": -1.67, "As3": -1.66}, "mean_basin_volumes_Å3": {"Ca": 14.5, "Ga": 16.8, "As": 37.2}}, "structure": {"cell": {"a": 12.216, "b": 4.192, "c": 13.42}, "sites": [["Ca", "4c", 0.0647, 0.25, 0.1084], ["Ca", "4c", 0.2733, 0.25, 0.2847], ["Ca", "4c", 0.3526, 0.25, 0.9991], ["Ga", "4c", 0.0625, 0.25, 0.7025], ["As", "4c", 0.0421, 0.25, 0.3506], ["As", "4c", 0.1057, 0.25, 0.8864], ["As", "4c", 0.2483, 0.25, 0.6225]], "relaxed_in": "r²SCAN", "starting_structure": "a calculated one from the Materials Project"}, "ground_state": {"method": "r²SCAN", "program": "our DFT code", "energy_above_hull_meV_per_atom": 0, "magnetic_order": "none"}, "notes_on_the_results": {"notes": ["The remaining notes are on the crystal's structure and ground state.", "At its size, the gap in r²SCAN is typically 20 to 40% too narrow, by our tests, and can be under half the real one."]}, "run_times": {"this_property": ["Our DFT code, r²SCAN single point with Bader charges (28 atoms, 81 k-points): 25 s on 16 vCPUs (AMD EPYC)."]}}